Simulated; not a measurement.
{"material": "amorphous Co₅₆Fe₂₃B₂₁", "nominal_atomic_percent": {"B": 21.0, "Co": 56.0, "Fe": 23.0}, "how_its_cells_were_made": "The learned potential PET-OMat-S 1.0 cooled 4 melts of about 100 atoms (starting temperature 2400 to 2800 K) at 66 to 77 K/ps, with its pressure corrected to DFT's, to 45% of their starting temperature, and then to 300 K in a few ps. VASP, in r²SCAN at one k-point, with collinear spin from a ferromagnetic start, then relaxed each glass's atoms and volume at 0 K. So fast a quench leaves more disorder than a real glass has, and the composition may really crystallise or unmix.", "cell": "Number 3 of 4. One cell's values scatter about the glass's.", "atoms_in_the_cell": {"B": 21, "Co": 55, "Fe": 23}, "structure": {"method": "A learned potential's quench, relaxed in r²SCAN by VASP.", "cubic_cell_side_angstrom": 9.956, "positions_angstrom": {"B": [[6.59, 3.62, 6.89], [7.2, 5.23, 0.11], [2.01, 0.05, 2.41], [0.77, 8.69, 2.92], [9.6, 8.99, 9.09], [8.58, 7.81, 4.76], [8.25, 8.27, 8.17], [0.7, 2.83, 9.94], [7.73, 2.38, 9.81], [0.97, 6.33, 7.88], [3.21, 5.39, 6.0], [5.24, 0.94, 2.15], [3.53, 1.41, 1.77], [0.52, 5.26, 3.35], [2.82, 1.49, 7.43], [8.34, 0.24, 2.22], [7.16, 6.93, 7.71], [4.3, 4.97, 2.87], [3.33, 7.62, 3.85], [1.6, 9.1, 6.28], [0.57, 3.17, 5.95]], "Co": [[5.78, 9.9, 6.65], [2.61, 2.23, 9.34], [9.79, 9.28, 5.34], [6.87, 1.76, 6.13], [5.25, 4.94, 1.06], [2.9, 5.85, 0.91], [2.88, 1.53, 3.71], [6.42, 9.19, 2.57], [4.82, 4.61, 6.94], [6.31, 3.62, 9.1], [7.14, 3.59, 1.46], [4.18, 7.57, 9.85], [2.47, 5.78, 3.29], [9.3, 1.17, 9.46], [5.34, 9.55, 0.52], [5.64, 6.0, 8.85], [6.17, 8.47, 8.58], [4.72, 7.05, 2.44], [8.95, 3.98, 9.77], [7.31, 8.25, 6.25], [8.92, 3.82, 3.24], [0.78, 4.2, 1.61], [5.36, 0.88, 4.26], [6.75, 7.28, 3.92], [2.13, 9.22, 4.29], [4.01, 9.5, 2.71], [1.52, 1.78, 1.53], [3.12, 3.58, 1.75], [0.51, 6.7, 1.82], [0.63, 2.29, 7.81], [1.46, 0.15, 8.31], [4.63, 6.02, 4.7], [5.85, 3.55, 4.97], [2.96, 5.94, 7.95], [3.41, 3.96, 4.52], [8.56, 0.21, 7.29], [6.67, 0.97, 8.75], [1.42, 4.72, 9.37], [0.35, 8.14, 7.48], [4.18, 0.13, 8.48], [3.86, 4.21, 9.26], [8.47, 5.7, 1.62], [2.6, 7.28, 5.71], [4.96, 8.48, 4.71], [7.87, 9.12, 0.29], [2.44, 7.97, 2.0], [9.2, 2.14, 1.61], [4.06, 2.13, 5.69], [4.85, 2.13, 0.41], [6.97, 1.22, 1.24], [1.57, 1.27, 5.78], [0.65, 7.21, 4.29], [9.18, 1.74, 5.44], [6.74, 5.78, 5.86], [8.24, 2.66, 7.76]], "Fe": [[0.03, 4.52, 7.51], [8.36, 3.96, 5.58], [0.11, 0.78, 3.4], [1.18, 3.22, 3.9], [2.8, 8.23, 7.92], [9.1, 6.53, 9.27], [3.55, 9.81, 6.19], [2.51, 3.56, 6.97], [4.82, 2.32, 7.83], [6.64, 7.16, 0.99], [9.04, 6.52, 6.48], [7.68, 5.03, 7.93], [4.95, 7.26, 6.87], [8.74, 8.23, 2.71], [1.16, 5.17, 5.48], [0.32, 9.45, 1.07], [7.6, 9.82, 4.55], [5.1, 2.9, 2.79], [8.67, 5.93, 4.04], [2.79, 9.77, 0.39], [1.43, 7.5, 9.71], [7.43, 2.09, 3.56], [6.5, 4.99, 3.28]]}}, "density": {"method": "The volume that VASP's r²SCAN gave after the learned potential's quench.", "known_error": "Against 31 measured amorphous metals it was 3% high on average, and its root-mean-square error in a change was 9%.", "g_per_cm3": 8.0}}